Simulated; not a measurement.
{"formula": "Co2NiCuN", "space_group": "P4/mmm", "property": "optical response and colour of a metal", "method": {"name": "r²SCAN", "program": "dft", "known_error": "In our tests on 21 metals, its reflectance near 633 nm missed the measured one by 4 percentage points in the median, but by 19 to 28 in copper, TiN and AuAl₂, and in an earlier test by 38 in VN."}, "notes": ["The spectrum is that of independent particles, without local fields or spin–orbit coupling. The free electrons' damping isn't calculated, but taken as 0.1 eV. The transitions between bands are smeared by 0.1 eV, and their lifetimes, which would smooth peaks and dips, are left out.", "A reflectance is a flat surface's at normal incidence, and the colour is that of its mirror reflection in daylight. They and ε are means over polarisations. The film is free-standing and has that mean ε, and the sunlight is AM1.5G. The sphere is far smaller than the wavelength, and a value for a range is a mean over photon energy. The dip is the lowest clear local minimum from 390 to 750 nm, and its place is only rough.", "r²SCAN puts the filled d bands of Cu too high, so any transitions from them begin too low, in a true metal by some tenths of an eV. These are the figures of the magnetic order that is given, and can change much with that order. The plasma energy and colour can be far off if the moments are false.", "The lowest plasmon is taken as the first energy at which ε₁ rises through zero with an ε₂ under 2, or under 5 if that zero is sharp. The strongest peak of energy loss can lie far higher. Over 8 eV ε₁ often grazes zero, so the plasmon can be many eV wide, and another zero could have counted. Its energy hasn't been tested against measurement.", "The remaining notes are on the crystal's structure and ground state.", "r²SCAN can give a metal moments that are too large, or that the real one lacks, and can choose the wrong order."], "structure": {"cell": {"a": 3.714, "c": 3.735}, "sites": [["Co", "2e", 0, 0.5, 0.5], ["Ni", "1a", 0, 0, 0], ["Cu", "1c", 0.5, 0.5, 0], ["N", "1b", 0, 0, 0.5]], "relaxed_in": "r²SCAN", "starting_structure": "a calculated one from the Alexandria database"}, "values": {"unscreened_plasma_energy_of_free_electrons_eV": 3.18, "least_unscreened_plasma_energy_over_polarisations_eV": 3.0, "polarisation_of_plasmon_and_onset": "along c", "lowest_plasmon_eV": 12.27, "interband_onset_eV": null, "reflectance_percent": {"450 nm": 39, "550 nm": 46, "633 nm": 51, "650 nm": 52}, "permittivity_at_633_nm": {"ε1": -0.16, "ε2": 17}, "dip_in_reflectance": {"wavelength_nm": 420, "reflectance_percent": 37}, "interband_ε2": {"0.5 eV": 27, "0.75 eV": 26, "1 eV": 28, "1.25 eV": 22, "1.5 eV": 21, "2 eV": 16, "3 eV": 9.9, "5 eV": 10}, "plasmonic_quality_−ε1/ε2_at_633_nm": 0.01, "colour_CIELAB": {"L*": 74, "a*": 1, "b*": 7, "C*": 8}, "sunlight_absorbed_by_an_opaque_piece_percent": 49, "daylight_through_a_10_nm_film_percent": 32, "width_of_hyperbolic_range_eV": 0.0, "absorption_of_a_small_sphere_in_water_um2_per_um3": {"400 to 700 nm": 17, "700 to 1350 nm": 6.0}, "mean_interband_ε2_from_800_to_2500_nm": 25}, "ground_state": {"method": "r²SCAN", "program": "dft", "energy_above_hull_meV_per_atom": 68, "magnetic_order": "ferromagnetic"}, "notes_on_the_results": {"notes": ["The free electrons' plasma energy is 3.18 eV (3.0 across c and 3.5 along c). The plasmon is given for light polarised along c, where the crystal conducts best. That polarisation's ε₁ first rises through zero at 1.33 eV, but with an ε₂ of 18 that is too damped to count as a plasmon. The lowest zero that is sharp, or has little loss, is the plasmon at 12.27 eV.", "Up to 8 eV, the mean ε₂ of the transitions between bands has a local peak of 13 at 3.4 eV. For light polarised along c, the ε₂ of the transitions between bands is already over 1 at 0.3 eV, the lowest energy that is looked at, so no onset is given. A clear window, in which it stays under 1 just above the plasmon, is looked for only where the plasmon lies under 5 eV.", "At 633 nm, by axis, ε is −1.3 + 19i across c and 2.1 + 14i along c. Depending on the polarisation, it reflects 54% across c and 45% along c, a contrast of 9 points.", "The absorption of a small sphere of it in water has no strong, clear peak between 0.5 and 5 eV, but rises to 51 μm² per μm³ by 5 eV. The sphere's plasmon needs ε₁ near −3.5 and a small ε₂.", "From 0.56 eV to 1.32 eV, ε₁ is negative for one polarisation and positive for another, and that is the widest of several such stretches. But to count as hyperbolic it has to be larger in size than ε₂ in both, and no such range is 0.05 eV wide. Within that stretch it comes nearest at 0.83 eV, where ε is 11 + 29i across c and −9.9 + 26i along c."]}, "run_times": {"this_property": ["r²SCAN single point with independent-particle optics (5 atoms, 2,048 k-points, 75 bands, k·p interpolation between the k-points, spin-polarised): 1.9 min on 4 vCPUs (Intel Xeon)."]}}